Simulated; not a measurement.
{"formula": "Nb3Rh4Cu", "space_group": "Pmma", "property": "Bader charges", "method": {"name": "r²SCAN, with Bader's analysis of the density", "program": "our DFT code", "known_error": "In our tests on over 100 crystals, our DFT code's and VASP's mean charges of an element differed by 0.01 e in the median, and by about 0.3 e at most, in perchlorates, where our DFT code's match a calculation with all the electrons."}, "notes": ["Sites are numbered by element in the order of the structure's list, and are given only where an element's atoms differ by 0.05 e or more.", "A Bader charge is not an oxidation state: in a salt it's usually smaller, and in an alloy it also counts how the atoms share the space.", "Our own script averages the atoms' charges, and gives any maximum of the density on a bond between two like atoms of a non-metal or metalloid to those atoms.", "Electrons between the atoms, as in an electride, count as an atom's unless the density has a maximum there."], "structure": {"cell": {"a": 8.95, "b": 5.63, "c": 4.737}, "sites": [["Nb", "2a", 0, 0, 0], ["Nb", "2e", 0.25, 0, 0.3874], ["Nb", "2f", 0.25, 0.5, 0.3384], ["Rh", "4h", 0, 0.2552, 0.5], ["Rh", "4k", 0.25, 0.2586, 0.8641], ["Cu", "2b", 0, 0.5, 0]], "relaxed_in": "r²SCAN", "starting_structure": "a calculated one from the Alexandria database"}, "values": {"mean_charges_e": {"Nb": 1.16, "Rh": -0.86, "Cu": -0.07}, "charges_of_unlike_sites_e": {"Nb1": 1.23, "Nb2": 1.09, "Nb3": 1.17}, "mean_basin_volumes_Å3": {"Nb": 13.1, "Rh": 17.0, "Cu": 11.9}}, "ground_state": {"method": "r²SCAN", "program": "our DFT code", "energy_above_hull_meV_per_atom": 29, "magnetic_order": "none"}, "run_times": {"this_property": ["Our DFT code, r²SCAN single point with Bader charges (16 atoms, 392 k-points): 40 s on 16 vCPUs (Intel Xeon)."]}}